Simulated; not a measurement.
{"formula": "SiC", "crystal": "4H-SiC", "space_group": "P6_3mc", "property": "how much a point defect lowers the lattice thermal conductivity", "of": {"defect": "Bi on C's site", "site": "2b (0.3333, 0.6667, 0.4381)", "charge": 1, "unpaired_electrons": 0, "guest's_distance_from_that_site_in_r²SCAN_Å": 0.03, "masses_amu": {"Bi": 209.0, "C": 12.0}, "1e20_per_cm3_as_percent_of_the_atoms": 0.1}, "series": ["Defects on C's site in 4H-SiC, at a charge of +1, as scatterers of heat", "Bi on C's site in 4H-SiC, at each charge, as a scatterer of heat", "Bi on C's site in different crystals, at a charge of +1, as a scatterer of heat"], "method": {"programs": "VASP 6.6.1 for the forces, phono3py 4.13 for three-phonon scattering and the Boltzmann equation, FourPhonon 1.3 for four-phonon scattering, and our own scripts for the sum over the three lowest branches, isotope scattering (by Tamura's formula), relaxations, force constants and T-matrix", "steps": ["The defect's spin and starting structure were taken from a separate search of ours in VASP, among several structures. By that search's energies in r²SCAN, set against HSE06's band edges, this is its stable charge for Fermi levels from 0.35 to 2.9 eV above the valence-band top, in a gap of 3.14 eV.", "It was relaxed in r²SCAN in supercells of 72 and 256 sites, and from r²SCAN's structure in HSE06 and in PBEsol in 72, each at that method's own lattice constants, in a uniform background charge. Since one k-point can distort a defect in the small supercell, r²SCAN relaxed it there with 3 symmetric ones, and the force that one alone then leaves was taken out of the other two methods' relaxations. Its distances and stretching constants are given for the large supercell in r²SCAN, and for the small one in the other two.", "In each of those, force constants were calculated for the guest and its first neighbours, and for any far-moved or spin-bearing atoms and their neighbours, by moves of ±0.02 Å, with symmetry used for equivalent atoms. HSE06 and PBEsol take the change from the small supercell to the large one from r²SCAN. Further out, to about 8 Å, the change in the force constants comes from the defect's strain and the pure crystal's third-order constants.", "Each phonon's rate of scattering is the T-matrix's, which holds to all orders for one defect in an endless crystal (after Mingo and others, 2010). It's averaged over the defect's orientations, multiplied by the concentration, and added to the phonon's other rates. A rate that is given for a frequency is a weighted mean over the phonons within about 12% of it, each scaled to it as the fourth power (or within about 20% and as the square, for the pure crystal's). So near a sharp resonance it can be far from the rate at that very frequency. Mass and bonds interfere, so their separate parts don't add up to the whole. A resonance here is a frequency at which one scattering channel's phase shift rises through an odd multiple of π/2, where that channel scatters as strongly as it can. It may be sharp or very broad, and is counted only if the shift goes on by at least 0.1π before it falls back. The shifts are found with the crystal's spectrum smoothed over about 0.2% of its highest frequency, so a resonance that needs a sharper feature of that spectrum, such as a flat band's edge, isn't counted. In 200 tests on coarser grids of frequencies and wavevectors, 96% gave the same result within 3%. In the others the lowest resonance moved by up to 60%, or was found on only one grid.", "The pure crystal was relaxed in each method, at 0 K and with no thermal expansion. HSE06's was relaxed in r²SCAN with the hybrid's change in the forces and stress added, as found in a supercell of 72 atoms.", "Its harmonic force constants come from moving each atom by ±0.02 Å, in r²SCAN in a supercell of 256 atoms. HSE06's and PBEsol's are those, plus the method's own difference from r²SCAN in 72 atoms. Each supercell has one k-point, away from Γ, and a cutoff of 420 eV. The dipoles' long-range part has VASP's Born charges in PBEsol, and the electronic permittivity in r²SCAN from our DFT code. It's multiplied by 1.02 in HSE06 and 0.92 in PBEsol, as fitted to their distant force constants.", "Its third- and fourth-order constants were fitted to the forces in small, randomly shaken supercells, in r²SCAN and in PBEsol. HSE06 has no fit of its own. It takes r²SCAN's, with the third order multiplied by 1.03, the ratio of the two methods' cubic forces in one shaken supercell.", "The conductivity is the lattice's alone, with three-phonon, four-phonon and natural isotope scattering, and is a mean over directions unless one is named. Relaxation times were summed over a mesh of 3,703 wavevectors, except in the three lowest branches, which our own script summed over 6,000 distinct ones that crowd towards Γ. There the three- and four-phonon rates are interpolated, with the three-phonon ones near Γ calculated on meshes two and four times as fine. For longer waves than were calculated, both are taken to fall as the square of the frequency. What the full solution of the Boltzmann equation adds to the relaxation times' result was taken from a mesh of 1,125 wavevectors, and the tunnelling between branches was added."], "known_error": "This method missed our pass mark against measurements at 300 K. For 11 impurities that give few free carriers, r²SCAN's added thermal resistivity is typically off by a factor of 1.6, either way, where the mark was 1.5. The worst three are off by 2.5 to 3, and the conductivity itself typically by 22%. Of 21 pairs of their samples that differ clearly, 15 are in the right order. A twelfth impurity gave no result. It's much worse for dopants that give free carriers. For five in Si, 3C-SiC and GaN, the measured added resistivity is typically four times r²SCAN's, and can be far more, probably because the carriers' own scattering is left out. So these values aren't those of a crystal with that many free carriers. The change in the force constants is cut off beyond the nearest atoms, in every method alike. Against r²SCAN's own forces for a frozen sound wave, on ten dopants, that put the bonds' part of the scattering off by about 10% in the middle of the acoustic band, and by a typical factor of 1.5 (2.7 at worst) at the lowest frequencies tested, either way. Against published calculations of 12 defects, r²SCAN's added resistivity is within 40% for nine. For three shallow dopants it's about two to four times smaller than theirs, which we haven't explained."}, "results": {"r²SCAN": {"mean_conductivity_at_300_K_without_free_carriers_W_per_m_K": {"pure": 412, "1e17 per cm³": 407, "1e18 per cm³": 378, "1e19 per cm³": 277, "1e20 per cm³": 113, "1e21 per cm³": 27.5}, "defects_per_cm3_that_lower_it_by": {"a tenth": 1.3e+18, "half": 2.7e+19}, "with_1e20_defects_per_cm3": {"fall_at_300_K_percent": 73, "added_thermal_resistivity_at_300_K_m_K_per_kW": 6.4, "conductivity_at_300_K_with_part_of_the_scattering_W_per_m_K": {"the change of mass alone": 119, "the change of the bonds alone": 259}, "other_conductivities_W_per_m_K": {"across c, at 300 K": {"pure": 438, "with_defects": 118}, "along c, at 300 K": {"pure": 361, "with_defects": 104}, "at 200 K": {"pure": 898, "with_defects": 147}, "at 400 K": {"pure": 260, "with_defects": 94.4}, "at 600 K": {"pure": 150, "with_defects": 72.2}, "with boundaries that limit free paths to 20 nm, at 300 K": {"pure": 32.1, "with_defects": 23.9}, "with boundaries that limit free paths to 100 nm, at 300 K": {"pure": 93.8, "with_defects": 49.3}, "with boundaries that limit free paths to 1000 nm, at 300 K": {"pure": 233, "with_defects": 75.4}}, "below_which_half_of_the_heat_is_carried_by_relaxation_times_at_300_K": {"frequency_THz": {"pure": 5.1}, "free_path_nm": {"pure": 700}}, "mean_scattering_rates_of_phonons_at_300_K_per_ns": {"2 THz": {"by_the_defects": 10, "by_their_mass_alone": 6.1, "by_their_bonds_alone": 0.11, "in_the_pure_crystal": 1.9}, "3 THz": {"by_the_defects": 940, "by_their_mass_alone": 93, "by_their_bonds_alone": 0.56, "in_the_pure_crystal": 6.6}, "4 THz": {"by_the_defects": 150, "by_their_mass_alone": 930, "by_their_bonds_alone": 2.0, "in_the_pure_crystal": 6.6}, "6 THz": {"by_the_defects": 51, "by_their_mass_alone": 120, "by_their_bonds_alone": 17, "in_the_pure_crystal": 22}, "8 THz": {"by_the_defects": 120, "by_their_mass_alone": 61, "by_their_bonds_alone": 190, "in_the_pure_crystal": 30}, "12 THz": {"by_the_defects": 120, "by_their_mass_alone": 80, "by_their_bonds_alone": 99, "in_the_pure_crystal": 100}}}, "lowest_resonance": {"frequency_THz": 3.1}, "the_guest's_neighbours": [{"to": "3 Si", "distance_Å": 2.34, "stretching_constant_eV_per_Å2": 18.0}, {"to": "1 Si", "distance_Å": 2.36, "stretching_constant_eV_per_Å2": 16.8}], "C's_neighbours_in_the_pure_crystal": [{"to": "3 Si", "distance_Å": 1.88, "stretching_constant_eV_per_Å2": 10.3}, {"to": "1 Si", "distance_Å": 1.89, "stretching_constant_eV_per_Å2": 9.6}], "principal_stiffnesses_against_moving_that_atom_alone_eV_per_Å2": {"Bi": [27.5, 28.0, 28.0], "C in the pure crystal": [25.0, 25.5, 25.5]}}, "HSE06": {"mean_conductivity_at_300_K_without_free_carriers_W_per_m_K": {"pure": 454, "1e17 per cm³": 447, "1e18 per cm³": 413, "1e19 per cm³": 297, "1e20 per cm³": 117, "1e21 per cm³": 28.3}, "defects_per_cm3_that_lower_it_by": {"a tenth": 1.2e+18, "half": 2.4e+19}, "with_1e20_defects_per_cm3": {"fall_at_300_K_percent": 74, "added_thermal_resistivity_at_300_K_m_K_per_kW": 6.3, "conductivity_at_300_K_with_part_of_the_scattering_W_per_m_K": {"the change of mass alone": 124, "the change of the bonds alone": 276}, "other_conductivities_W_per_m_K": {"across c, at 300 K": {"pure": 482, "with_defects": 122}, "along c, at 300 K": {"pure": 396, "with_defects": 108}, "at 200 K": {"pure": 973, "with_defects": 150}, "at 400 K": {"pure": 287, "with_defects": 98.7}, "at 600 K": {"pure": 165, "with_defects": 76.1}, "with boundaries that limit free paths to 20 nm, at 300 K": {"pure": 33.0, "with_defects": 24.5}, "with boundaries that limit free paths to 100 nm, at 300 K": {"pure": 98.2, "with_defects": 50.8}, "with boundaries that limit free paths to 1000 nm, at 300 K": {"pure": 251, "with_defects": 77.7}}, "below_which_half_of_the_heat_is_carried_by_relaxation_times_at_300_K": {"frequency_THz": {"pure": 5.1}, "free_path_nm": {"pure": 820}}, "mean_scattering_rates_of_phonons_at_300_K_per_ns": {"2 THz": {"by_the_defects": 10, "by_their_mass_alone": 6.1, "by_their_bonds_alone": 0.11, "in_the_pure_crystal": 1.8}, "3 THz": {"by_the_defects": 970, "by_their_mass_alone": 92, "by_their_bonds_alone": 0.6, "in_the_pure_crystal": 6.0}, "4 THz": {"by_the_defects": 150, "by_their_mass_alone": 920, "by_their_bonds_alone": 2.1, "in_the_pure_crystal": 5.9}, "6 THz": {"by_the_defects": 51, "by_their_mass_alone": 120, "by_their_bonds_alone": 19, "in_the_pure_crystal": 20}, "8 THz": {"by_the_defects": 120, "by_their_mass_alone": 61, "by_their_bonds_alone": 190, "in_the_pure_crystal": 30}, "12 THz": {"by_the_defects": 120, "by_their_mass_alone": 80, "by_their_bonds_alone": 99, "in_the_pure_crystal": 91}}}, "lowest_resonance": {"frequency_THz": 3.1}, "the_guest's_neighbours": [{"to": "3 Si", "distance_Å": 2.32, "stretching_constant_eV_per_Å2": 19.3}, {"to": "1 Si", "distance_Å": 2.34, "stretching_constant_eV_per_Å2": 17.6}], "C's_neighbours_in_the_pure_crystal": [{"to": "3 Si", "distance_Å": 1.88, "stretching_constant_eV_per_Å2": 10.8}, {"to": "1 Si", "distance_Å": 1.89, "stretching_constant_eV_per_Å2": 10.1}], "principal_stiffnesses_against_moving_that_atom_alone_eV_per_Å2": {"Bi": [27.8, 28.2, 28.2], "C in the pure crystal": [25.8, 26.3, 26.3]}}, "PBEsol": {"mean_conductivity_at_300_K_without_free_carriers_W_per_m_K": {"pure": 415, "1e17 per cm³": 409, "1e18 per cm³": 380, "1e19 per cm³": 277, "1e20 per cm³": 111, "1e21 per cm³": 27.0}, "defects_per_cm3_that_lower_it_by": {"a tenth": 1.3e+18, "half": 2.6e+19}, "with_1e20_defects_per_cm3": {"fall_at_300_K_percent": 73, "added_thermal_resistivity_at_300_K_m_K_per_kW": 6.6, "conductivity_at_300_K_with_part_of_the_scattering_W_per_m_K": {"the change of mass alone": 115, "the change of the bonds alone": 251}, "other_conductivities_W_per_m_K": {"across c, at 300 K": {"pure": 440, "with_defects": 116}, "along c, at 300 K": {"pure": 363, "with_defects": 102}, "at 200 K": {"pure": 888, "with_defects": 142}, "at 400 K": {"pure": 262, "with_defects": 93.0}, "at 600 K": {"pure": 151, "with_defects": 71.3}, "with boundaries that limit free paths to 20 nm, at 300 K": {"pure": 31.6, "with_defects": 23.6}, "with boundaries that limit free paths to 100 nm, at 300 K": {"pure": 92.0, "with_defects": 48.6}, "with boundaries that limit free paths to 1000 nm, at 300 K": {"pure": 230, "with_defects": 74.7}}, "below_which_half_of_the_heat_is_carried_by_relaxation_times_at_300_K": {"frequency_THz": {"pure": 4.9}, "free_path_nm": {"pure": 850}}, "mean_scattering_rates_of_phonons_at_300_K_per_ns": {"2 THz": {"by_the_defects": 15, "by_their_mass_alone": 7.5, "by_their_bonds_alone": 0.14, "in_the_pure_crystal": 2.2}, "3 THz": {"by_the_defects": 1100, "by_their_mass_alone": 140, "by_their_bonds_alone": 0.73, "in_the_pure_crystal": 6.0}, "4 THz": {"by_the_defects": 82, "by_their_mass_alone": 790, "by_their_bonds_alone": 2.7, "in_the_pure_crystal": 5.8}, "6 THz": {"by_the_defects": 48, "by_their_mass_alone": 95, "by_their_bonds_alone": 40, "in_the_pure_crystal": 23}, "8 THz": {"by_the_defects": 130, "by_their_mass_alone": 59, "by_their_bonds_alone": 170, "in_the_pure_crystal": 35}, "12 THz": {"by_the_defects": 120, "by_their_mass_alone": 89, "by_their_bonds_alone": 92, "in_the_pure_crystal": 100}}}, "lowest_resonance": {"frequency_THz": 2.9}, "the_guest's_neighbours": [{"to": "3 Si", "distance_Å": 2.34, "stretching_constant_eV_per_Å2": 17.7}, {"to": "1 Si", "distance_Å": 2.36, "stretching_constant_eV_per_Å2": 16.0}], "C's_neighbours_in_the_pure_crystal": [{"to": "3 Si", "distance_Å": 1.88, "stretching_constant_eV_per_Å2": 10.4}, {"to": "1 Si", "distance_Å": 1.9, "stretching_constant_eV_per_Å2": 9.7}], "principal_stiffnesses_against_moving_that_atom_alone_eV_per_Å2": {"Bi": [25.1, 25.5, 25.5], "C in the pure crystal": [23.9, 24.5, 24.5]}}}, "agreement": "At 300 K, 1e20 of these defects per cm³ lower the mean conductivity by 73% in r²SCAN, 74% in HSE06 and 73% in PBEsol. So the methods agree closely on the added resistivity, whose largest value is 1.04 times the smallest. Beside that of the C that it replaces, the guest's mean stiffness is 10% higher in r²SCAN, 7% higher in HSE06 and 4% higher in PBEsol. In every method the change of mass alone scatters more than that of the bonds. The lowest resonance is at 3.1 THz in r²SCAN, 3.1 THz in HSE06 and 2.9 THz in PBEsol.", "structure": {"host": {"cell_in_Å": {"r²SCAN": {"a": 3.076, "c": 10.071}, "HSE06": {"a": 3.069, "c": 10.048}, "PBEsol": {"a": 3.079, "c": 10.08}}, "sites_in_r²SCAN": [["Si", "2a", 0.0, 0.0, 0.0], ["Si", "2b", 0.3333, 0.6667, 0.25], ["C", "2a", 0.0, 0.0, 0.1874], ["C", "2b", 0.3333, 0.6667, 0.4381]], "starting_structure": "a calculated one from the Alexandria database"}, "the_guest's_place_in_r²SCAN_as_fractions_of_the_cell": [0.333, 0.666, 0.435], "nearby_atoms_in_r²SCAN_in_Å_from_the_guest_with_x_along_a_and_y_in_the_plane_of_a_and_b": [["Bi", 0.0, 0.0, 0.0], ["Si", 0.01, -2.2, 0.82], ["Si", -1.9, 1.1, 0.81], ["Si", 1.9, 1.1, 0.81], ["Si", 0.0, 0.0, -2.36], ["C", -1.58, 2.75, 0.02], ["C", 1.59, -2.74, 0.02], ["C", 3.17, 0.01, 0.02], ["C", -3.17, 0.01, 0.02], ["C", -1.58, -2.75, 0.02], ["C", 1.59, 2.75, 0.02], ["C", 0.0, -1.84, -2.61], ["C", -1.59, 0.92, -2.61], ["C", 1.59, 0.92, -2.61], ["C", 0.0, -1.83, 2.64], ["C", -1.59, 0.92, 2.64], ["C", 1.59, 0.92, 2.64]]}, "notes": {"on all the methods": ["These values are for this defect alone, spread at random, with no clusters or precipitates. The higher concentrations may be far more than the crystal can dissolve.", "A charged defect comes with free carriers or with other defects that balance its charge, and their own scattering is left out, as is any heat that carriers conduct. For a shallow dopant, the free carriers can scatter more than the dopant does.", "The charge's pull on the ions is included only within the supercell. In 16 tests in r²SCAN, carrying it on to 11 Å by Coulomb's law typically raised the added resistivity by about 10% (from −4 to +21%), so it's probably a little low here, unless other charges screen that pull. The rates at the lowest frequencies typically rose by half, and at most nearly threefold, while some others fell. In 56 more tests it moved the lowest resonance by over 10% in about a tenth, and at most by a factor of two.", "Spin–orbit coupling is left out.", "In r²SCAN, the added resistivity at 1e20 per cm³ changes by 4.5% without the finest mesh of wavevectors, by relaxation times.", "In the small supercell, one k-point leaves a force of up to 0.17 eV/Å in r²SCAN on the structure that was relaxed with several. So the defect feels its periodic images strongly there, and the other methods' differences from r²SCAN are less sure.", "The pure crystal's own force constants and scattering rates were calculated once beforehand, in 392 core-hours, which the runs below leave out.", "VASP prints its BRMIX warning once in a charged cell's first, rough run, since that starts from neutral atoms' density. That one is harmless."]}, "run_times": ["r²SCAN relaxation in VASP, 2 runs (72 to 256 atoms): 516 to 1,145 s each on 32 vCPUs (AMD EPYC, Intel Xeon).", "r²SCAN relaxation in VASP (72 atoms): 88 s on 16 vCPUs (Intel Xeon).", "r²SCAN force constants in VASP (72 atoms): 1,494 s on 16 vCPUs (Intel Xeon).", "the change in the force constants, and the supercell's stability, 4 runs: 1 to 3 s each on 4 vCPUs (AMD EPYC, Intel Xeon).", "r²SCAN force constants in VASP, 6 runs (256 atoms): 1,344 to 2,096 s each on 32 vCPUs (AMD EPYC, Intel Xeon).", "the T-matrix, and the Boltzmann equation in phono3py, 3 runs: 270 to 345 s each on 16 vCPUs (AMD EPYC, Intel Xeon).", "the scattering's phase shifts, for any resonances, 3 runs: 74 to 95 s each on 16 vCPUs (AMD EPYC).", "HSE06 relaxation in VASP (72 atoms): 223 s on 16 vCPUs (AMD EPYC).", "HSE06 force constants in VASP, 2 runs (72 atoms): 598 to 1,818 s each on 16 vCPUs (AMD EPYC, Intel Xeon).", "PBEsol relaxation in VASP (72 atoms): 75 s on 16 vCPUs (AMD EPYC).", "PBEsol force constants in VASP (72 atoms): 453 s on 16 vCPUs (Intel Xeon)."]}